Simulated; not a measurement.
{"formula": "Y2Pt4InAl", "space_group": "P-3m1", "property": "electric field gradients and quadrupole couplings", "method": {"name": "r²SCAN", "program": "dft", "known_error": "These runs use's own PAW data, which differ from the ground state's."}, "notes": ["The gradients are for atoms at rest. Vzz is the tensor's principal value of largest size. A coupling is the size of eQVzz/h, for the isotope's tabulated quadrupole moment Q (Stone, IAEA, INDC(NDS)-0833, 2021). A site's number counts its element's sites in the structure's order.", "Spin–orbit coupling is left out, which can move the gradients at and beside Pt and In. In our tests it moved some heavy elements' by next to nothing, and Bi's in Bi₂Se₃ by over half."], "caution": "Some of these results are doubtful; see the notes after them.", "values": {"sites": {"Y": {"Vzz_1e21_V_per_m2": -4.01, "asymmetry": 0.0}, "Pt1": {"Vzz_1e21_V_per_m2": -9.58, "asymmetry": 0.0, "Vzz_axis": "along c (towards a neighbouring Pt)"}, "Pt2": {"Vzz_1e21_V_per_m2": -14.4, "asymmetry": 0.0, "Vzz_axis": "along c (towards a neighbouring Pt)"}, "In": {"Vzz_1e21_V_per_m2": 13.4, "asymmetry": 0.0, "isotope": "115In", "quadrupole_coupling_size_MHz": 250, "highest_NQR_line_MHz": 41.6}, "Al": {"Vzz_1e21_V_per_m2": 3.17, "asymmetry": 0.0, "isotope": "27Al", "quadrupole_coupling_size_MHz": 11.2, "highest_NQR_line_MHz": 3.37}}}, "structure": {"cell": {"a": 4.428, "c": 9.164}, "sites": [["Y", "2d", "1/3", "2/3", 0.2539], ["Pt", "2d", "1/3", "2/3", 0.58], ["Pt", "2d", "1/3", "2/3", 0.9036], ["In", "1a", 0, 0, 0], ["Al", "1b", 0, 0, 0.5]], "relaxed_in": "r²SCAN", "starting_structure": "a calculated one from the Open Quantum Materials Database"}, "ground_state": {"method": "r²SCAN", "program": "dft", "energy_above_hull_meV_per_atom": 42, "magnetic_order": "none"}, "notes_on_the_results": {"notes": ["By Löwdin's projections in the DFT code, Pt1's d orbitals hold 9.06 electrons, and dxy + dx²−y² − (dxz + dyz)/2 − dz² is −0.08, with z along the axis of Vzz; Pt2's d orbitals hold 9.10 electrons, and dxy + dx²−y² − (dxz + dyz)/2 − dz² is −0.06, with z along the axis of Vzz. These counts move charge from anions to cations, so they compare only between sites with like neighbours, and to about 0.03 electron. A positive imbalance makes Vzz more positive, but uneven p orbitals, which aren't counted, often outweigh it.", "The gradient at Pt1 and Pt2 is what is left of large parts that cancel.", "At Y, In and Al, a coarser mesh of k-points may change the gradient by up to a quarter, or by 0.04 × 10²¹ V/m² where it is small.", "We haven't compared a gradient at Pt1 and Pt2 with measurement, so the known error doesn't cover it."]}, "run_times": {"this_property": ["r²SCAN single point with electric field gradients (8 atoms, 3,087 k-points): 2.1 min on 4 vCPUs (Intel Xeon).", "r²SCAN single point with electric field gradients on a coarser k-mesh as a check (8 atoms, 1,575 k-points): 30 s on 4 vCPUs (Intel Xeon).", "r²SCAN single point (8 atoms, 726 k-points): 26 s on 4 vCPUs (Intel Xeon).", "Together these used 12 vCPU-minutes."]}}